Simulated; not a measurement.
{"material": "amorphous La₃₈Nb₃₄Hf₂₈ oxide", "nominal_atomic_percent": {"Hf": 9.4, "La": 12.75, "Nb": 11.41, "O": 66.44}, "how_its_cells_were_made": "The learned potential PET-MAD-S 1.6 cooled 6 melts of about 99 atoms (starting temperature 4300 to 4500 K) at 94 to 98 K/ps, with its pressure corrected to DFT's, to 45% of their starting temperature, and then to 300 K in a few ps. VASP, in r²SCAN+rVV10 without spin, then relaxed each glass's atoms and volume at 0 K. Springs kept the hot anions from pairing. So fast a quench leaves more disorder than a real glass has, and the composition may really crystallise or unmix.", "cell": "Number 5 of 6. One cell's values scatter about the glass's.", "atoms_in_the_cell": {"Hf": 9, "La": 12, "Nb": 12, "O": 66}, "structure": {"method": "A learned potential's quench, last relaxed in r²SCAN+rVV10 by our DFT code.", "cubic_cell_side_angstrom": 11.089, "positions_angstrom": {"Hf": [[8.16, 2.28, 1.02], [2.83, 3.52, 1.28], [8.39, 1.75, 8.41], [8.18, 6.35, 4.36], [10.68, 4.28, 6.51], [5.99, 4.14, 2.82], [10.41, 3.44, 3.01], [1.37, 0.72, 2.32], [1.59, 6.88, 0.73]], "La": [[3.03, 5.07, 8.38], [2.36, 0.82, 10.07], [7.79, 9.45, 7.05], [9.97, 10.46, 11.08], [0.04, 7.56, 6.02], [7.31, 5.11, 7.43], [3.04, 5.35, 4.37], [7.22, 10.03, 2.76], [3.65, 9.85, 4.9], [9.04, 6.05, 1.18], [5.99, 10.79, 10.47], [10.92, 3.44, 10.0]], "Nb": [[2.51, 8.52, 9.22], [10.3, 7.24, 9.27], [11.01, 8.94, 3.03], [7.01, 7.46, 9.95], [9.77, 0.83, 4.94], [4.69, 1.18, 2.77], [2.3, 2.14, 6.48], [11.02, 10.82, 7.7], [5.17, 7.5, 1.79], [5.2, 1.6, 7.62], [6.13, 4.36, 10.62], [5.01, 7.35, 6.53]], "O": [[6.43, 2.14, 2.35], [7.73, 5.42, 9.94], [7.04, 9.19, 9.22], [2.65, 6.71, 10.05], [5.88, 7.01, 8.44], [9.83, 3.64, 1.05], [2.95, 0.49, 3.55], [10.39, 2.89, 5.02], [10.99, 5.96, 10.73], [2.18, 3.4, 10.47], [3.68, 9.61, 10.07], [11.07, 5.94, 8.1], [9.34, 3.61, 8.04], [9.6, 5.24, 3.32], [1.15, 2.8, 2.5], [6.36, 8.63, 0.54], [3.36, 7.72, 1.37], [5.24, 4.49, 9.06], [9.45, 9.57, 2.11], [9.21, 1.83, 10.27], [9.27, 5.64, 6.04], [3.74, 2.94, 7.59], [4.14, 3.2, 3.12], [5.2, 11.0, 1.55], [8.97, 7.85, 10.67], [2.05, 5.28, 1.85], [9.52, 1.29, 6.82], [6.98, 4.67, 4.42], [6.75, 0.42, 8.03], [3.13, 7.65, 7.66], [9.19, 1.89, 2.92], [5.85, 6.35, 0.11], [3.9, 0.78, 6.45], [7.35, 4.28, 1.34], [4.88, 5.87, 2.79], [6.84, 2.56, 10.44], [10.74, 8.71, 8.1], [3.84, 7.5, 5.07], [4.49, 5.45, 6.49], [5.24, 8.74, 3.15], [1.08, 9.84, 1.78], [1.01, 5.46, 5.57], [1.0, 0.77, 6.28], [9.28, 10.77, 8.67], [5.46, 0.27, 4.16], [1.7, 10.11, 8.32], [4.72, 4.03, 0.76], [7.89, 0.25, 0.8], [5.34, 9.24, 6.58], [0.79, 8.4, 10.33], [1.2, 3.42, 7.55], [2.39, 3.09, 5.03], [7.4, 7.08, 2.66], [0.1, 7.35, 2.04], [3.1, 1.46, 1.22], [0.39, 1.19, 8.87], [9.6, 7.97, 4.34], [0.53, 0.97, 0.47], [6.71, 2.79, 7.4], [8.57, 7.23, 8.31], [4.57, 1.21, 9.3], [6.85, 7.13, 5.85], [10.2, 10.13, 6.05], [11.07, 0.11, 3.73], [1.23, 8.75, 4.43], [8.17, 0.0, 4.75]]}}, "density": {"method": "The volume that VASP's r²SCAN+rVV10 gave after the learned potential's quench.", "known_error": "It was 4% from the measured density (root mean square) in 45 oxide glasses and dense films.", "g_per_cm3": 6.63}, "thermal_conductivity": {"method": "Calculated by the harmonic theory of Allen and Feldman, in r²SCAN+rVV10 without spin, by our plane-wave PAW DFT code. That relaxed the cell's atoms again at its volume, to 0.003 eV/Å, and found its force constants by perturbation theory, at 500 eV and Γ. They were interpolated to 4×4×4 wavevectors, with the long-ranged forces of the Born charges. A mode's diffusivity sums its couplings to the others by the heat flux, and we gave that sum's delta function a Gaussian's standard deviation of 1 meV, which is four spacings of the lower half of the modes. The modes have Bose–Einstein statistics, and the structure is frozen at every temperature. Anharmonicity, the long free paths of sound waves, any electrons' heat and a film's interfaces are left out.", "known_error": "It usually reads low, and it failed its check on films. For about 55 bulk oxide glasses at room temperature, it gave a median 0.8 of the measured value, and 0.65 to 1.1 for eight in ten. About a quarter of those were measured as diffusivities, which we multiplied by our own heat capacities. For 19 oxide and nitride films the median was 0.8 too, but that range was 0.5 to 1.6, and it predicted the changes between one laboratory's films no better than assuming none. In–Zn and In–Ga–Zn oxides read 0.45 to 0.75, and no oxide of Hf or Zr could be checked. Other temperatures are nearly unchecked, and the cold values can be much lower still, as Si₃N₄'s was at 100 K.", "at_300_k_w_per_m_k": 0.778, "along_x_y_and_z_at_300_k_w_per_m_k": [0.832, 0.765, 0.736], "by_temperature_w_per_m_k": {"100 K": 0.405, "150 K": 0.547, "200 K": 0.651, "250 K": 0.725, "300 K": 0.778, "400 K": 0.843, "500 K": 0.879, "600 K": 0.901}}, "dielectric_response": {"method": "Perturbation theory in r²SCAN+rVV10 by our DFT code, on a shifted 2×2×2 mesh, with the ions' part from the harmonic modes at Γ. One soft mode can dominate that part in a cell.", "known_error": "These weren't themselves checked against measurements. In 356 oxide cells both constants were a median 2% above those of a method in VASP, whose static constant erred by about 25% against measured oxides. That one was 1.6 to 1.8 times too high for five of nine films with much La or Zr, and only 0.4 to 0.6 of the four highest measured constants, those of Nb₂O₅, SrTa₂O₆, LaLuO₃ and a bismuth borate.", "electronic_dielectric_constant": 4.56, "static_dielectric_constant": 28.8, "mean_born_charges_e": {"Hf": 5.14, "La": 4.38, "Nb": 5.71, "O": -2.54}}, "run_times": ["r²SCAN+rVV10 relaxation, perturbation theory with a field and Allen–Feldman sums in our DFT code (99 atoms): 675 s on 16 vCPUs (AMD EPYC)."]}